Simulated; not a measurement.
{"formula": "HfCr2", "space_group": "P6_3/mmc", "property": "a calculation that gave no result", "of": {"calculation": "magnetocrystalline anisotropy", "settings": {"functional": "r2SCAN", "self-consistent": false}}, "method": {"name": "magnetocrystalline anisotropy, for the crystal as relaxed in r²SCAN", "program": "dft"}, "notes": ["The remaining notes are on the crystal's structure and ground state.", "r²SCAN puts the magnetic metals Cr, Fe and Co too low in energy beside many of their compounds, so one that has been made can seem unstable, most of all where that element is among its competing phases.", "r²SCAN can give a metal moments that are too large, or that the real one lacks, and can choose the wrong order."], "caution": "The crystal's structure or ground state is in some doubt; see the notes after the results.", "structure": {"cell": {"a": 5.058, "c": 8.11}, "sites": [["Hf", "4f", "1/3", "2/3", 0.061], ["Cr", "2a", 0, 0, 0], ["Cr", "6h", 0.8306, 0.6612, 0.25]], "relaxed_in": "r²SCAN", "starting_structure": "a calculated one from the Materials Project"}, "ground_state": {"method": "r²SCAN", "program": "dft", "energy_above_hull_meV_per_atom": 107, "magnetic_order": "antiferromagnetic"}, "notes_on_the_results": {"notes": ["The anisotropy is not settled, since the spins' response to spin–orbit coupling comes out unstable. An unstable response may be the method's fault, or the calculated collinear order may be no minimum.", "The remaining notes are on the crystal's structure and ground state.", "Another structure of this formula, one from the Materials Project in space group Fd-3m, lies 22 meV per atom below the crystal.", "In its magnetic order, a distortion strains the crystal by up to 0.4%, which is averaged out in the structure that is given."]}, "run_times": {"this_calculation": ["r²SCAN single point with force-theorem magnetic anisotropy, stopped by an error, 3 runs (24 atoms, 128 k-points, spin-polarised): 3.1 to 7.1 min each on 16 vCPUs (AMD EPYC), summing to 14 min."]}}